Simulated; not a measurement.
{"fragment": "Al(acac)(CH3)", "formula": "AlC6H10O2", "abbreviations": {"acac": "acetylacetonate, C5H7O2"}, "face": "Rh(100)", "about": "Part of a network of reactions for the thermal atomic layer deposition of Rh on itself. The slab was cut from the crystal at rev-vdW-DF2's lattice (a = 3.811 Å), and is 7.6 Å thick, with its lowest 60% of atoms held. In rev-vdW-DF2 its surface energy is 14% above that of the lowest face that was tried, (111). In rev-vdW-DF2's tests of this slab with Cl, CO and an adatom, a finer k-mesh than the energies' moved an energy of adsorption by up to 0.01 eV (0.6%), a wider cell (where the site was the same) by 0.007 eV (0.4%), and more held layers by 0.02 eV (1.1%), where the percentages are of those energies' mean size.", "method": "Plane-wave PAW DFT. rev-vdW-DF2 made the structures and vibrations, from starts that learned potentials proposed, and r²SCAN+rVV10, optB88-vdW and RPBE are single points on those structures. optB88-vdW is close kin to rev-vdW-DF2, so their agreement shows little, and RPBE has no dispersion, so it binds large fragments too weakly. A star marks what is adsorbed. Each fragment is alone in its cell on a clean face, where a film that grows is crowded and rough. Energies are electronic, with no zero-point energy unless they say so. The slab is Rh80, with its lowest 48 atoms held, in a cell of 1.16 nm² by 25 Å, with a dipole correction. Its k-mesh is 2×2 shifted for structures and 3×3 for energies, which are extrapolated from a Gaussian smearing of 0.2 eV. Each energy had a search for lower electronic states. rev-vdW-DF2's also tested for a magnet, and the other methods have spin only where it found one. Free molecules and solids were relaxed in rev-vdW-DF2 too, in cells and meshes of their own, and each method has one cutoff for them and the slab. Atoms count as bonded within 1.22 times the sum of their covalent radii plus 0.1 Å, and hollows of different stacking aren't told apart. Wavenumbers are with the slab held still, so by the reduced mass the stretch of a bond to one of its atoms is too low, by up to about half where that atom is much the lighter.", "search": "The learned potential PET-MAD relaxed 112 starts, which were made by docking it at random sites. It then tried 96 changes to the lowest. Another learned potential relaxed 144 more starts. DFT relaxed 5 of the proposed structures.", "known_errors": ["Against 9 binding energies of H, O and small molecules on Ru, Rh and Ir, derived from measurements, the mean absolute error was 0.33 eV (29% of the mean size) in rev-vdW-DF2, 0.49 (43%) in r²SCAN+rVV10, 0.33 (29%) in optB88-vdW and 0.29 (25%) in RPBE. In rev-vdW-DF2, all of them were too strong. RPBE's error is mostly that of NH₃ and two alkanes, which it binds too weakly or not at all. In rev-vdW-DF2, 7 differences between them of over 0.2 eV (0.61 on average) were 25% off, and 100% had the right sign. So rev-vdW-DF2 missed our pass mark (0.2 eV and 25%, with differences under 50% off and 85% right in sign). Trends between faces are barely tested. No measured case had a halogen, a precursor or a large ligand, or was on Mo or a compound.", "In all 26 whole reactions that were checked against tabulated enthalpies (of metal halides, carbonyls and RuO₄), all four methods put the way from the gaseous precursor to the film too far uphill, by a mean 1.6 to 1.9 eV a molecule (47% to 57% of the mean size). Their spread doesn't show this error, and how it's shared among the steps is unknown.", "A random 75 early fragments were searched again, about three times as hard and from another seed. In rev-vdW-DF2 that found a state over 0.1 eV lower (3% of a mean formation energy) in 6 of them, by at most 0.8 eV. The larger ones among them had had about 50 to 65 starts on PET-MAD, where later ones have 112."], "first_starts_that_became_something_else_on_PET-MAD": {"Al(CH3C(O)CC(CH3)O)(CH3)* + H*": 16}, "formation_energy_eV": {"reaction": "Al(solid) + 6 CH4(g) + 2 H2O(g) → Al(acac)(CH3)* + 9 H2(g)", "rev-vdW-DF2": 1.38, "r²SCAN+rVV10": 1.53, "optB88-vdW": 1.1, "RPBE": 4.54, "range": "3.44 eV, 161% of their mean size (0.43 eV without RPBE)", "signs": "agree"}, "in_rev-vdW-DF2": {"bonded": "Al to 2 Rh; C to 1 Rh (×2); O to 1 Rh (×2); C to 2 Rh", "bonds_to_the_slab_Å": {"Al1–Rh(s)": [2.57, 2.57], "C10–Rh(s)": [2.13], "O11–Rh(s)": [2.17], "C12–Rh(s)": [2.4, 2.4], "C14–Rh(s)": [2.13], "O19–Rh(s)": [2.17]}, "own_bonds_Å": {"Al1–C2": 1.95, "C6–C10": 1.51, "Al1–O11": 1.86, "C10–O11": 1.38, "C10–C12": 1.46, "C12–C14": 1.46, "C14–C15": 1.51, "Al1–O19": 1.86, "C14–O19": 1.38}, "bader_charge_e": 0.17, "bader_charges_e": {"Al1": 2.22, "C2": -0.71, "C6": 0.03, "C10": 0.47, "O11": -1.21, "C12": -0.11, "C14": 0.47, "C15": 0.03, "O19": -1.21}, "work_function_eV": {"clean": 5.37, "with_it": 4.56}, "d_band_centre_of_the_bonded_atoms_when_clean_eV": -1.69, "largest_move_of_a_slab_atom_Å": 0.12, "wavenumbers_cm-1": "70 72 79 86 95 116 164 178 206 229 234 248 272 278 291 336 358 381 454 485 549 569 635 649 662 669 804 831 856 946 988 989 1001 1061 1158 1165 1205 1219 1343 1346 1378 1388 1398 1401 1402 1416 1416 2891 2891 2932 2942 2943 3011 3019 3022 3022 3061", "poses_and_their_eV_above_it_on_the_structures_mesh": [["Al to 2 Rh; C to 1 Rh (×2); O to 1 Rh (×2); C to 2 Rh", 0.0], ["Al to 4 Rh; C to 1 Rh (×3); O to 1 Rh; C to 2 Rh", 0.46]], "structure_Å": "Al1 0.00 0.00 2.09; C2 1.25 0.00 3.59; H3 1.91 0.88 3.54; H4 1.88 -0.90 3.56; H5 0.71 0.02 4.54; C6 -3.26 -2.41 2.93; H7 -2.95 -2.30 3.99; H8 -4.36 -2.39 2.88; H9 -2.90 -3.39 2.57; C10 -2.65 -1.30 2.11; O11 -1.27 -1.36 2.14; C12 -3.31 0.00 2.08; H13 -4.34 0.00 2.46; C14 -2.65 1.30 2.11; C15 -3.26 2.41 2.93; H16 -2.95 2.30 3.99; H17 -4.36 2.39 2.88; H18 -2.90 3.39 2.57; O19 -1.27 1.36 2.14; Rh(s) -0.68 -1.42 0.05; Rh(s) -0.68 1.42 0.05; Rh(s) -3.40 -1.37 0.12; Rh(s) -3.40 1.37 0.12"}, "run_times": ["a search for a fragment's poses with the learned potential PET-MAD (99 atoms): 834 s on 16 vCPUs (Intel Xeon).", "relaxations with a learned potential, and not DFT (99 atoms): 31 s on one shared H100.", "rev-vdW-DF2 relaxation of a slab, 6 runs (80 to 99 atoms): 67 to 808 s each on 16 vCPUs (AMD EPYC, Intel Xeon).", "rev-vdW-DF2 single point on a slab, with a search for lower electronic states, 3 runs (80 to 99 atoms): 36 to 516 s each on 16 vCPUs (AMD EPYC).", "r²SCAN+rVV10 single point on a slab, with a search for lower electronic states, 2 runs (80 to 99 atoms): 157 to 215 s each on 16 vCPUs (AMD EPYC).", "optB88-vdW single point on a slab, with a search for lower electronic states, 2 runs (80 to 99 atoms): 129 to 353 s each on 16 vCPUs (Intel Xeon).", "RPBE single point on a slab, with a search for lower electronic states, 2 runs (80 to 99 atoms): 78 to 153 s each on 16 vCPUs (Intel Xeon).", "rev-vdW-DF2 force constants of an adsorbate by finite differences in the DFT code, 4 runs (99 atoms): 696 to 1,335 s each on 16 vCPUs (AMD EPYC, Intel Xeon)."]}